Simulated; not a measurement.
{"material": "amorphous W₈₀N₂₀", "nominal_atomic_percent": {"N": 20, "W": 80}, "how_its_cells_were_made": "The learned potential PET-MAD-S 1.6 cooled 6 melts of about 100 atoms (starting temperature 4400 to 4500 K) at 98 to 860 K/ps, with its pressure corrected to DFT's, to 45% of their starting temperature, and then to 300 K in a few ps. VASP, in r²SCAN at one k-point, without spin, then relaxed each glass's atoms and volume at 0 K. Springs keep nitrogen atoms from pairing while a cell is hot, so a real melt might lose that nitrogen as gas. So fast a quench leaves more disorder than a real glass has, and the composition may really crystallise or unmix.", "cell": "Number 5 of 6. One cell's values scatter about the glass's.", "atoms_in_the_cell": {"N": 20, "W": 80}, "structure": {"method": "A learned potential's quench, relaxed in r²SCAN by VASP.", "cubic_cell_side_angstrom": 11.332, "positions_angstrom": {"N": [[9.82, 0.1, 1.8], [10.26, 3.92, 5.01], [8.42, 0.68, 5.34], [6.98, 4.8, 7.49], [5.77, 3.12, 5.97], [1.42, 1.0, 5.54], [5.25, 5.11, 4.06], [9.49, 2.22, 3.34], [6.72, 6.68, 2.3], [4.82, 8.92, 2.99], [8.65, 2.76, 7.11], [3.37, 9.8, 7.51], [2.39, 8.35, 10.79], [3.6, 4.64, 5.94], [4.81, 0.03, 4.33], [0.29, 4.2, 8.58], [6.85, 6.77, 5.77], [7.64, 9.29, 5.63], [9.55, 7.14, 5.5], [7.62, 4.39, 3.28]], "W": [[7.12, 1.72, 6.44], [10.5, 3.51, 6.92], [4.26, 3.98, 10.22], [9.93, 9.36, 1.78], [0.32, 10.36, 5.24], [9.66, 0.19, 3.89], [9.56, 4.28, 3.21], [7.41, 2.25, 2.96], [3.17, 8.89, 4.26], [6.91, 8.75, 2.63], [2.24, 2.99, 5.91], [0.25, 7.54, 4.99], [7.63, 0.1, 1.61], [10.59, 6.69, 2.5], [11.27, 1.09, 7.04], [9.04, 1.25, 8.66], [2.06, 6.68, 2.95], [5.79, 8.61, 9.68], [7.83, 6.36, 4.01], [1.47, 4.98, 10.18], [5.96, 5.83, 8.89], [4.7, 10.77, 6.28], [8.44, 6.11, 6.95], [1.16, 7.62, 9.18], [0.63, 4.95, 4.66], [8.17, 2.12, 11.15], [5.61, 11.02, 10.88], [2.62, 0.22, 4.1], [1.67, 8.74, 6.95], [2.15, 2.64, 0.09], [3.61, 6.87, 10.11], [5.37, 2.03, 0.86], [0.96, 9.68, 0.01], [4.81, 6.79, 3.1], [2.96, 6.65, 5.61], [5.09, 1.99, 4.37], [10.13, 8.04, 7.42], [2.34, 0.29, 7.39], [11.21, 10.19, 8.55], [6.88, 10.9, 4.53], [0.92, 4.24, 1.9], [5.03, 10.91, 2.36], [6.19, 2.24, 9.38], [9.17, 8.82, 4.37], [7.02, 4.4, 11.24], [2.97, 0.07, 0.82], [8.08, 6.93, 9.83], [7.62, 9.25, 0.19], [3.3, 4.45, 3.87], [5.7, 6.59, 0.39], [9.85, 11.24, 11.02], [0.15, 2.19, 4.24], [9.8, 4.86, 0.13], [3.72, 8.57, 1.15], [1.09, 6.95, 0.54], [8.49, 9.81, 9.19], [3.37, 5.21, 1.08], [10.3, 2.24, 1.45], [5.58, 5.13, 6.14], [8.4, 6.82, 1.18], [5.76, 8.36, 5.1], [1.92, 2.9, 8.53], [8.23, 3.96, 8.81], [5.7, 4.11, 2.36], [0.65, 0.3, 2.12], [7.12, 8.33, 7.4], [6.39, 11.26, 8.2], [4.47, 2.28, 7.38], [1.05, 9.16, 2.75], [3.74, 1.2, 9.75], [3.4, 5.19, 7.93], [10.18, 8.24, 10.58], [4.29, 7.93, 7.53], [9.0, 10.56, 6.65], [3.18, 2.27, 2.46], [3.26, 9.82, 9.57], [0.99, 0.66, 10.06], [10.33, 5.75, 9.03], [0.92, 5.81, 7.16], [10.74, 2.88, 10.01]]}}, "density": {"method": "The volume that VASP's r²SCAN gave after the learned potential's quench.", "known_error": "Against 31 measured amorphous metals it was 3% high on average, and its root-mean-square error in a change was 9%.", "g_per_cm3": 17.1}, "resistivity": {"method": "Calculated by the Kubo–Greenwood formula, in r²SCAN without spin, by our plane-wave PAW DFT code, at 500 eV on a shifted 3×3×3 mesh. The formula's delta function is broadened to a half-width of 0.1 eV at 1/e of its height. The conductivity is averaged over the axes. The structure is VASP's relaxed one, with no thermal motion, so the temperature enters only by the Fermi function. Spin–orbit coupling, localisation beyond the cell, and a real sample's impurities, voids and surfaces are left out.", "known_error": "It narrowly missed our bar on 93 measured amorphous metals with under 40% of Mn, Fe and Co. It was about 10% low on average, and the root-mean-square error of the logarithm was 26% (32% among films), against 53% for one constant. By a split made afterwards, the 71 that are based on transition metals give 21% against 28%, with 83% of clearly different pairs in the right order, where our bar is 85%. All ten that measure over 300 µΩ cm came out at 0.4 to 0.7 of that. Only one of the 93 held nitrogen, and none was a boride or phosphide of an early transition metal.", "cautions": ["Some of these results are doubtful; see the notes after them."], "at_300_k_microohm_cm": 164.0, "at_other_broadenings_microohm_cm": {"0.05 eV": 163.0, "0.2 eV": 163.0, "0.4 eV": 155.0}, "notes_on_the_results": {"cautions": ["In this cell, the program found no broadening at which the conductivity is level at 300 K.", "Among the checked alloys that were calculated at 100 to 200 µΩ cm, one constant did as well as this method (22%), so a small difference from another such alloy may not be real."]}}, "density_of_states": {"method": "Our sums over the same levels, in r²SCAN without spin, by our plane-wave PAW DFT code, each broadened by exp(−x²/s²) with s = 0.15 eV, and counting both spins.", "known_error": "It wasn't checked against measurements. A measured Sommerfeld coefficient is larger than the bare one, by the electrons' coupling to vibrations and spins.", "at_the_fermi_level_per_ev_and_atom": 0.53}, "run_times": ["r²SCAN ground state and Kubo–Greenwood sums in our DFT code (100 atoms): 245 s on 16 vCPUs (AMD EPYC)."]}